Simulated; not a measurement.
{"formula": "ZnSiF6·6H2O", "space_group": "R-3", "property": "spin–orbit splittings at the band edges", "method": {"name": "r²SCAN with spin–orbit coupling", "program": "dft", "known_error": "In our tests on 11 semiconductors with no atom heavier than tellurium, r²SCAN's split-off energies were typically 5% under the measured ones (in Carrier and Wei, arXiv:cond-mat/0403409), while its gaps are usually too narrow, and its spin splittings have had only one test against measurement (Sakano et al., arXiv:1205.3005)."}, "notes": ["The bands, and so the gap, were made self-consistent with spin–orbit coupling, with no atom moved.", "The crystal has an inversion, which with time reversal keeps every level twofold, so no band's spins are split.", "Coordinates of k are in the reciprocal axes of the conventional cell.", "The remaining notes are on the crystal's structure and ground state.", "In a crystal of molecules, the gap in r²SCAN+rVV10 was typically 35 to 45% narrower than by G₀W₀ in our tests."], "caution": "The crystal's structure or ground state is in some doubt; see the notes after the results.", "values": {"r²SCAN_gap_without_the_coupling_eV": 5.86, "r²SCAN_gap_with_the_coupling_eV": 5.85, "valence_top_at": "zone-boundary point k = (0, 1, 0.5)", "conduction_bottom_at": "Γ", "valence_spin_splitting_meV": 0, "valence_spin_splitting_coefficient_α_eV_Å": 0, "conduction_spin_splitting_meV": 0, "conduction_spin_splitting_coefficient_α_eV_Å": 0}, "structure": {"cell": {"a": 9.125, "c": 9.337}, "sites": [["Zn", "3a", 0, 0, 0], ["H", "18f", 0.0336, 0.1943, 0.7759], ["H", "18f", 0.0351, 0.5588, 0.791], ["Si", "3b", 0, 0, 0.5], ["O", "18f", 0.0035, 0.8138, 0.1255], ["F", "18f", 0.1188, 0.1711, 0.6045]], "relaxed_in": "r²SCAN+rVV10", "starting_structure": "a calculated one from the Materials Project"}, "ground_state": {"method": "r²SCAN+rVV10", "program": "dft", "energy_above_hull_meV_per_atom": 0, "magnetic_order": "none"}, "notes_on_the_results": {"notes": ["Without the coupling, neither edge is a threefold level that lies clear of the other bands, so no split-off energy is given.", "The remaining notes are on the crystal's structure and ground state.", "The crystal's relaxation moved far from the starting structure."]}, "run_times": {"this_property": ["r²SCAN single point (26 atoms, 54 k-points): 10 s on 4 vCPUs (Intel Xeon).", "r²SCAN single point (26 atoms, 160 k-points): 8 s on 16 vCPUs (Intel Xeon).", "r²SCAN single point with band energies (26 atoms, 54 k-points, bands at 62 k-points): 6 s on 16 vCPUs (Intel Xeon).", "r²SCAN single point with band energies (26 atoms, 54 k-points, bands at 6 k-points): 12 s on 4 vCPUs (Intel Xeon).", "r²SCAN+SOC single point with band energies (26 atoms, 54 k-points, with a search for the band edges over many further k-points): 12 s on 16 vCPUs (Intel Xeon).", "Together these used 8.4 vCPU-minutes."]}}